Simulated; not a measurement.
{"formula": "Cu2HgSnTe2S2", "space_group": "Fmm2", "property": "electric field gradients and quadrupole couplings", "method": {"name": "r²SCAN+rVV10", "program": "dft", "known_error": "These runs use's own PAW data, which differ from the ground state's."}, "notes": ["The gradients are for atoms at rest. Vzz is the tensor's principal value of largest size. A coupling is the size of eQVzz/h, for the isotope's tabulated quadrupole moment Q (Stone, IAEA, INDC(NDS)-0833, 2021).", "Spin–orbit coupling is left out, which can move the gradients at and beside Hg, Sn and Te. In our tests it moved some heavy elements' by next to nothing, and Bi's in Bi₂Se₃ by over half.", "We haven't compared a gradient at Hg with measurement, so the known error doesn't cover it.", "The remaining notes are on the crystal's structure and ground state.", "r²SCAN+rVV10 puts Cu's and Ag's filled d levels too high, so such a compound's gap is typically 0.6 to 1.1 eV too narrow, and can close."], "caution": "Some of these results are doubtful; see the notes after them.", "structure": {"cell": {"a": 8.352, "b": 8.325, "c": 11.6}, "sites": [["Cu", "8b", 0.25, 0.25, 0], ["Hg", "4a", 0, 0, 0.2145], ["Sn", "4a", 0, 0, 0.7156], ["Te", "8d", 0.2477, 0, 0.8709], ["S", "8c", 0, 0.2385, 0.5868]], "relaxed_in": "r²SCAN+rVV10", "starting_structure": "a calculated one from the Open Quantum Materials Database"}, "values": {"sites": {"Cu": {"Vzz_1e21_V_per_m2": 2.02, "asymmetry": 0.4, "isotope": "63Cu", "quadrupole_coupling_size_MHz": 10.7, "highest_NQR_line_MHz": 5.51}, "Hg": {"Vzz_1e21_V_per_m2": -5.31, "asymmetry": 0.09, "Vzz_axis": "along a", "isotope": "201Hg", "quadrupole_coupling_size_MHz": 49.7, "highest_NQR_line_MHz": 24.9}, "Sn": {"Vzz_1e21_V_per_m2": 3.42, "asymmetry": 0.28}, "Te": {"Vzz_1e21_V_per_m2": -37.4, "asymmetry": 0.96}, "S": {"Vzz_1e21_V_per_m2": 9.5, "asymmetry": 0.06, "isotope": "33S", "quadrupole_coupling_size_MHz": 15.9, "highest_NQR_line_MHz": 7.97}}}, "ground_state": {"method": "r²SCAN+rVV10", "program": "dft", "energy_above_hull_meV_per_atom": 78, "magnetic_order": "none"}, "notes_on_the_results": {"notes": ["At Cu, Sn, Te and S, a coarser mesh of k-points may change the gradient by up to a quarter, or by 0.04 × 10²¹ V/m² where it is small.", "Where the asymmetry is near 1, Vzz's sign and axis say little."]}, "run_times": {"this_property": ["r²SCAN+rVV10 single point with electric field gradients (8 atoms, 2,025 k-points): 4.2 min on 4 vCPUs (Intel Xeon).", "r²SCAN+rVV10 single point with electric field gradients on a coarser k-mesh as a check (8 atoms, 972 k-points): 1.7 min on 4 vCPUs (Intel Xeon).", "Together these used 24 vCPU-minutes."]}}